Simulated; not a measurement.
{"formula": "RbTl2PaCl8", "space_group": "P2/m", "property": "electric field gradients and quadrupole couplings", "method": {"name": "r²SCAN+rVV10", "program": "dft", "known_error": "In our tests on 74 crystals, 83 quadrupole couplings of various elements lay typically 10% from the measured ones, and within 25% four times in five, though small ones can be far off."}, "notes": ["The gradients are for atoms at rest. Vzz is the tensor's principal value of largest size. A coupling is the size of eQVzz/h, for the isotope's tabulated quadrupole moment Q (Stone, IAEA, INDC(NDS)-0833, 2021). A site's number counts its element's sites in the structure's order. The gradients are calculated with harder PAW data than usual, which can change the gradients at elements other than Pa by about a tenth.", "Spin–orbit coupling is left out, which can move the gradients at and beside Tl and Pa. In our tests it moved some heavy elements' by next to nothing, and Bi's in Bi₂Se₃ by over half.", "The remaining notes are on the crystal's structure and ground state.", "Few compounds of Pa have been made, so a missing competing phase is likelier than usual.", "Where empty 5f levels set the gap, that in r²SCAN+rVV10 can be far narrower than a hybrid functional's, and we haven't tested it against measurement.", "With spin–orbit coupling a gap in r²SCAN+rVV10 is usually too narrow, so it needn't be nearer the real one than the gap without."], "caution": "Some of these results are doubtful; see the notes after them.", "structure": {"cell": {"a": 5.78, "b": 9.752, "c": 7.321, "beta": 105.94}, "sites": [["Rb", "1a", 0, 0, 0], ["Tl", "2l", 0.5, 0.223, 0.5], ["Pa", "1b", 0, 0.5, 0], ["Cl", "2m", 0.5686, 0, 0.2595], ["Cl", "2n", 0.428, 0.5, 0.2106], ["Cl", "4o", 0.069, 0.3071, 0.7808]], "relaxed_in": "r²SCAN+rVV10", "starting_structure": "a calculated one from the Alexandria database"}, "values": {"sites": {"Rb": {"Vzz_1e21_V_per_m2": -4.39, "asymmetry": 0.12, "isotope": "87Rb", "quadrupole_coupling_size_MHz": 14.2, "highest_NQR_line_MHz": 7.1}, "Tl": {"Vzz_1e21_V_per_m2": 21.3, "asymmetry": 0.63}, "Pa": {"Vzz_1e21_V_per_m2": 26.7, "asymmetry": 0.45, "Vzz_axis": "at 61° to its shortest bond (to Cl)"}, "Cl1": {"Vzz_1e21_V_per_m2": -1.9, "asymmetry": 0.82, "isotope": "35Cl", "quadrupole_coupling_size_MHz": 3.75, "highest_NQR_line_MHz": 2.08}, "Cl2": {"Vzz_1e21_V_per_m2": 3.5, "asymmetry": 0.35, "isotope": "35Cl", "quadrupole_coupling_size_MHz": 6.91, "highest_NQR_line_MHz": 3.52}, "Cl3": {"Vzz_1e21_V_per_m2": 4.11, "asymmetry": 0.16, "isotope": "35Cl", "quadrupole_coupling_size_MHz": 8.13, "highest_NQR_line_MHz": 4.08}}}, "ground_state": {"method": "r²SCAN+rVV10", "program": "dft", "energy_above_hull_meV_per_atom": 74, "magnetic_order": "none"}, "notes_on_the_results": {"notes": ["Where the asymmetry is near 1, Vzz's sign and axis say little.", "The remaining notes are on the crystal's structure and ground state.", "The crystal's relaxation moved far from the starting structure.", "The crystal's strongest bonds, judged by their lengths, formed layers before its relaxation, and now form a three-dimensional network."]}, "run_times": {"this_property": ["r²SCAN+rVV10 single point with electric field gradients (12 atoms, 108 k-points, 800 eV cutoff): 54 s on 16 vCPUs (Intel Xeon)."]}}